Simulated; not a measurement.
{"formula": "Y4RhTe2Se", "space_group": "P2/m", "property": "Bader charges", "method": {"name": "r²SCAN+rVV10, with Bader's analysis of the density", "program": "our DFT code", "known_error": "In our tests on over 100 crystals, our DFT code's and VASP's mean charges of an element differed by 0.01 e in the median, and by about 0.3 e at most, in perchlorates, where our DFT code's match a calculation with all the electrons."}, "notes": ["Sites are numbered by element in the order of the structure's list, and are given only where an element's atoms differ by 0.05 e or more.", "A Bader charge is not an oxidation state: in a salt it's usually smaller, and in an alloy it also counts how the atoms share the space.", "Our own script averages the atoms' charges, and gives any maximum of the density on a bond between two like atoms of a non-metal or metalloid to those atoms.", "Electrons between the atoms, as in an electride, count as an atom's unless the density has a maximum there.", "The values leave out spin–orbit coupling."], "structure": {"cell": {"a": 7.35, "b": 4.118, "c": 7.436, "beta": 108.86}, "sites": [["Y", "2m", 0.2473, 0, 0.7798], ["Y", "2n", 0.2186, 0.5, 0.207], ["Rh", "1a", 0, 0, 0], ["Te", "1f", 0, 0.5, 0.5], ["Te", "1g", 0.5, 0, 0.5], ["Se", "1e", 0.5, 0.5, 0]], "relaxed_in": "r²SCAN+rVV10", "starting_structure": "a calculated one from the Alexandria database"}, "values": {"mean_charges_e": {"Y": 1.7, "Rh": -2.39, "Te": -1.42, "Se": -1.56}, "charges_of_unlike_sites_e": {"Y1": 1.73, "Y2": 1.67, "Te1": -1.45, "Te2": -1.38}, "mean_basin_volumes_Å3": {"Y": 16.4, "Rh": 34.4, "Te": 40.3, "Se": 32.2}}, "ground_state": {"method": "r²SCAN+rVV10", "program": "our DFT code", "energy_above_hull_meV_per_atom": 36, "magnetic_order": "none"}, "run_times": {"this_property": ["Our DFT code, r²SCAN+rVV10 single point with Bader charges (8 atoms, 384 k-points): 18 s on 16 vCPUs (Intel Xeon)."]}}